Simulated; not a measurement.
{"step": "CHOH* → CH* + OH*", "face": "β-Mo₂N(001)", "about": "Part of a network of reactions for the thermal atomic layer deposition of Mo2N on itself. The slab was cut from the crystal at rev-vdW-DF2's lattice (a = 4.244, c = 7.987 Å), and is 10.3 Å thick, with its lowest 67% of atoms held and Mo and N outermost. In rev-vdW-DF2 it had the lowest surface energy of 12 endings with the film's own formula, of 8 low-index faces that aren't polar, each in its smallest cell. In rev-vdW-DF2's tests of this slab with Cl, CO and an adatom, a finer k-mesh than the energies' moved an energy of adsorption by up to 0.03 eV (1.3%), a wider cell (where the site was the same) by 0.01 eV (0.4%), and more held layers by 0.01 eV (0.6%), where the percentages are of those energies' mean size. In rev-vdW-DF2 3.5% of the bulk crystal's phonon modes are imaginary, down to 125i cm⁻¹, so it may distort, though this slab didn't. By that functional's static energies this ending would take up more N wherever the film is stable, so a lone fragment here binds to a face that would probably be partly covered. Vibrations are taken on a rigid slab, so by the reduced mass the stretch of a bond to one of its N, other than H's, can be a quarter or more too low. The film is taken to be this form of the crystal, though it may grow in another, or be amorphous.", "method": "Plane-wave PAW DFT in our DFT code. rev-vdW-DF2 made the structures and vibrations, from starts that learned potentials proposed, and r²SCAN+rVV10, optB88-vdW and RPBE are single points on those structures. optB88-vdW is close kin to rev-vdW-DF2, so their agreement shows little, and RPBE has no dispersion, so it binds large fragments too weakly. A star marks what is adsorbed. Each fragment is alone in its cell on a clean face, where a film that grows is crowded and rough. Energies are electronic, with no zero-point energy unless they say so. The slab is Mo72N36, with its lowest 72 atoms held, in a cell of 1.08 nm² by 25 Å, with a dipole correction. Its k-mesh is 2×2 shifted for structures and 3×3 shifted for energies, which are extrapolated from a Gaussian smearing of 0.2 eV. Each energy had a search for lower electronic states. rev-vdW-DF2's also tested for a magnet, and the other methods have spin only where it found one. Wavenumbers are with the slab held still, so by the reduced mass the stretch of a bond to one of its atoms is too low, by up to about half where that atom is much the lighter. Reactants and products are each at their lowest found, and apart, from runs that aren't among those timed here. Atoms count as bonded within 1.22 times the sum of their covalent radii plus 0.1 Å, and hollows of different stacking aren't told apart.", "search": "The learned potential PET-MAD began 18 scans and 40 guesses with the bonds half made, and refined the lowest, which it also tried at 24 other places. Another learned potential climbed from 32 copies of the lowest tops. DFT tried 2 of the lowest paths, and a lower one may exist. Moves between sites and conformers are taken to be faster than the step. One calculator jumped between all these structures, which is the likely cause of any warning on its trajectory's energy.", "known_errors": ["Against 15 barriers of small molecules on Ru, Rh, Ir and NiAl, derived from measurements (three are those of functionals that match molecular beams, one of them RPBE), the mean absolute error was 0.41 eV (46% of the mean size) in rev-vdW-DF2, 0.50 (55%) in r²SCAN+rVV10, 0.35 (39%) in optB88-vdW and 0.16 (18%) in RPBE. On average rev-vdW-DF2 put the 7 from the gas 0.56 eV (77%) too low, the 5 splittings on the surface 0.29 eV (31%) too low and the 3 recombinations 0.28 eV (22%) too high. In rev-vdW-DF2, 29 differences between them of over 0.2 eV (0.87 on average) were 58% off, and 86% had the right sign. So rev-vdW-DF2 missed our pass mark (0.2 eV and 25%, with differences under 50% off and 85% right in sign). RPBE met it. Trends between faces are barely tested. No measured case had a halogen, a precursor or a large ligand, or was on Mo or a silicide.", "A random 162 steps were searched again on PET-MAD alone, about three times as hard and from another seed. In rev-vdW-DF2 its top was over 0.1 eV lower (about 14% of a typical barrier) in 24, and that much higher in 11. Only 10 of the lower ones were converged saddles that lead to the products, and those were at most 0.5 eV lower.", "As a test of the program alone, VASP made r²SCAN+rVV10 single points on the same structures for 1099 steps of smaller fragments without spin. Its barriers differed from our DFT code's by a mean 0.004 eV (0.6% of their mean size), and by at most 0.03."], "outcome": "The top is a saddle that was converged on DFT's forces, with a negative curvature along its mode. DFT relaxations from its two sides gave the structures before and after it. Those could stop at 0.05 eV/Å, so either may be a shelf and no true minimum.", "top_above_the_reactants_eV": {"rev-vdW-DF2": 0.19, "r²SCAN+rVV10": 0.22, "optB88-vdW": 0.23, "RPBE": 0.18, "range": "0.05 eV, 24% of their mean size (0.04 eV without RPBE)"}, "reaction_energy_eV": {"rev-vdW-DF2": -1.72, "r²SCAN+rVV10": -1.75, "optB88-vdW": -1.7, "RPBE": -1.69, "range": "0.06 eV, 3% of their mean size (0.05 eV without RPBE)", "signs": "agree"}, "rates": {"about": "By transition-state theory, at kT/h over the highest in free energy of the top and the two sides, with no tunnelling, diffusion or count of equivalent paths. Where two fragments meet, a constant is per site, and is to be multiplied by both coverages. The adsorbate's atoms vibrate harmonically on a rigid slab, with imaginary modes and those under 50 cm⁻¹ raised to that, which understates the entropy of what is loosely bound.", "°C": [200, 300, 400], "forward": {"rev-vdW-DF2_zero_point_change_to_the_top_eV": -0.05, "rev-vdW-DF2_prefactor_over_the_top_at_300_°C_per_s": "5.3e+12", "log10_rate_constant_per_s": {"rev-vdW-DF2": [11.2, 11.5, 11.7], "r²SCAN+rVV10": [10.8, 11.2, 11.4], "optB88-vdW": [10.7, 11.1, 11.4], "RPBE": [11.3, 11.6, 11.8], "range": [0.6, 0.5, 0.4], "range_without_RPBE": [0.5, 0.4, 0.3]}}, "backward": {"rev-vdW-DF2_zero_point_change_to_the_top_eV": 0.01, "rev-vdW-DF2_prefactor_over_the_top_at_300_°C_per_s": "7.0e+12", "log10_rate_constant_per_s": {"rev-vdW-DF2": [-7.6, -4.0, -1.5], "r²SCAN+rVV10": [-8.3, -4.6, -2.0], "optB88-vdW": [-7.8, -4.2, -1.7], "RPBE": [-7.2, -3.7, -1.2], "range": [1.1, 0.9, 0.8], "range_without_RPBE": [0.7, 0.6, 0.5]}}}, "in_rev-vdW-DF2": {"apart": {"CHOH*": "C to 2 Mo; O to 1 Mo", "CH*": "C to 4 Mo", "OH*": "O to 2 Mo"}, "along_the_path": {"before": {"eV_against_the_top_on_the_structures_mesh": -0.01, "parting_C1–O3_Å": 1.52, "bonded": "C to 3 Mo; O to 1 Mo"}, "top": {"eV_against_the_top_on_the_structures_mesh": 0.0, "parting_C1–O3_Å": 1.57, "bonded": "C to 3 Mo; O to 1 Mo"}, "after": {"eV_against_the_top_on_the_structures_mesh": -1.55, "parting_C1–O3_Å": 2.94, "bonded": "C to 4 Mo; O to 1 Mo"}}, "at_the_top": {"bonds_to_the_slab_Å": {"C1–Mo(s)": [2.23, 2.24, 2.4], "O3–Mo(s)": [2.19]}, "own_bonds_Å": {"C1–H2": 1.12, "C1–O3": 1.57, "O3–H4": 0.98}, "bader_charge_e": -0.83, "bader_charges_e": {"C1": -0.44, "H2": 0.03, "O3": -0.97, "H4": 0.55}, "work_function_eV": {"clean": 4.15, "with_it": 4.0}, "d_band_centre_of_the_bonded_atoms_when_clean_eV": -0.32, "largest_move_of_a_slab_atom_Å": 0.19, "wavenumbers_cm-1": "37 191 254 315 381 443 531 672 1030 1116 2763 3558", "structure_Å": "C1 0.00 0.00 0.98; H2 0.79 0.24 1.73; O3 -0.92 -0.96 1.82; H4 -1.68 -0.42 2.13; Mo(s) -1.25 -1.36 -0.30; Mo(s) -1.12 1.51 -0.22; Mo(s) 1.62 -1.28 -0.25"}}, "doubts": ["Some of these results are doubtful; see the notes after them."], "notes_on_the_results": {"doubts": ["CHOH* had the program's warning on its electronic state: density in vacuum.", "On a rigid slab the saddle has no imaginary mode, so its lowest one is left out of the rates."]}, "run_times": ["a search for a fragment's poses with the learned potential PET-MAD (112 atoms): 389 s on 16 vCPUs (Intel Xeon).", "a search for a step's saddles with the learned potential PET-MAD (112 atoms): 963 s on 16 vCPUs (Intel Xeon).", "rev-vdW-DF2 search for a saddle and its ends in our DFT code, with the learned potential PET-MAD choosing the steps (112 atoms): 618 s on 16 vCPUs (AMD EPYC).", "rev-vdW-DF2 relaxation of a slab in our DFT code (108 atoms): 56 s on 16 vCPUs (AMD EPYC).", "rev-vdW-DF2 single point on a slab in our DFT code, with a search for lower electronic states, 3 runs (108 to 112 atoms): 35 to 1,669 s each on 16 vCPUs (AMD EPYC, Intel Xeon).", "r²SCAN+rVV10 single point on a slab in our DFT code, with a search for lower electronic states, 2 runs (108 to 112 atoms): 332 to 418 s each on 16 vCPUs (AMD EPYC, Intel Xeon).", "optB88-vdW single point on a slab in our DFT code, with a search for lower electronic states, 2 runs (108 to 112 atoms): 159 to 247 s each on 16 vCPUs (Intel Xeon).", "RPBE single point on a slab in our DFT code, with a search for lower electronic states, 2 runs (108 to 112 atoms): 111 to 180 s each on 16 vCPUs (Intel Xeon).", "searches for saddles and their ends with a learned potential, and not DFT (112 atoms): 20 s on one shared H100.", "rev-vdW-DF2 force constants of an adsorbate by finite differences in our DFT code (112 atoms): 421 s on 16 vCPUs (AMD EPYC)."]}